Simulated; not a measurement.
{"formula": "BiHfSbO6", "space_group": "P-31c", "property": "surface energy and band edges", "of": {"face": "(1 0 -1 2)", "termination": "2 O, with O at 0.22 Å beneath it as cut"}, "method": {"name": "r²SCAN on a slab, with HSE06 for the band edges that are marked so", "program": "dft", "known_error": "In our tests on ten faces, ionisation energies were on average 0.4 eV off in HSE06 and 0.8 in r²SCAN, and up to 1.1 and 1.7 too low (MgO), and seven faces' affinities 0.3 and 0.4 eV off on average, and up to 0.9 and 1.2; the surface energy is untested."}, "notes": ["The cut breaks 5.4 Bi–O (2.40 Å), 2.7 Hf–O (2.09 Å) and 2.7 Sb–O (1.99 Å) bonds per nm², for the two new faces together.", "The slab is bare and stoichiometric. A learned potential (PET-OMat) chose its cut and starting positions, from which r²SCAN relaxed it, with its middle held. A reconstruction may have been missed.", "The remaining notes are on the crystal's structure and ground state.", "With spin–orbit coupling a gap in r²SCAN is usually too narrow, so it needn't be nearer the real one than the gap without."], "structure": {"cell": {"a": 5.406, "c": 9.839}, "sites": [["Bi", "2b", 0, 0, 0], ["Hf", "2c", "1/3", "2/3", 0.25], ["Sb", "2d", "2/3", "1/3", 0.25], ["O", "12i", 0.0133, 0.3714, 0.6392]], "relaxed_in": "r²SCAN", "starting_structure": "a calculated one from the Alexandria database", "slab": {"atoms": 108, "thickness_A": 20.3, "surface_cell": {"a": 5.41, "b": 13.58, "gamma": 90.0}}}, "values": {"surface_energy_J_per_m2": 0.86, "ionisation_energy_eV": 6.62, "electron_affinity_eV": 3.9, "ionisation_energy_hse06_eV": 7.11, "electron_affinity_hse06_eV": 3.62, "gap_at_face_eV": 2.72, "tensile_surface_stress_averaged_over_directions_N_per_m": 0.2, "outer_atoms_move_out_from_slab_middle_A": {"O": -0.06}}, "ground_state": {"method": "r²SCAN", "program": "dft", "energy_above_hull_meV_per_atom": 78, "magnetic_order": "none"}, "notes_on_the_results": {"notes": ["The values leave out spin–orbit coupling, which takes the crystal's gap from 2.72 to 2.41 eV, and can move both band edges.", "The remaining notes are on the crystal's structure and ground state.", "Without spin–orbit coupling, a wide gap in r²SCAN of an oxide of Bi is typically within about 10% of the measured edge of absorption."]}, "run_times": {"this_property": ["The learned potential PET-OMat, first guess at the structure, which DFT may not use (18 atoms): 10 s on 4 vCPUs (AMD EPYC).", "The learned potential PET-OMat, screening and relaxations of candidate slabs, 3 runs (at most 128 atoms): from 78 s (1 face) to 9.2 min (13 faces) on 16 vCPUs, summing to 13 min.", "r²SCAN relaxation in a fixed cell, 8 runs (6 k-points, cell with vacuum): from 18 s (54 atoms, 8 steps) to 2.2 min (108 atoms, 6 steps) on 16 vCPUs, summing to 10 min.", "r²SCAN single point, 13 runs: from 12 s (54 atoms, 6 k-points, cell with vacuum) to 2.4 min (108 atoms, 8 k-points, cell with vacuum) on 16 vCPUs, summing to 10 min.", "r²SCAN single point, 2 runs (18 atoms): 30 s (64 k-points) and 42 s (72 k-points) on 4 vCPUs (Intel Xeon).", "r²SCAN single point with band energies, 4 runs (bands at 22 k-points, cell with vacuum): from 72 s (90 atoms, 12 k-points) to 3.8 min (108 atoms, 12 k-points) on 16 vCPUs, summing to 11 min.", "r²SCAN single point with band energies, 2 runs (18 atoms, 48 k-points, bands at 1 k-point): 18 s each on 4 vCPUs (Intel Xeon).", "HSE06 single point with band energies (18 atoms, 48 k-points, bands at 1 k-point): 15 s on 16 vCPUs (AMD EPYC).", "HSE06 single point, 4 runs (cell with vacuum): from 2.9 min (72 atoms, 3 k-points) to 3.8 min (72 atoms, 6 k-points) on 16 vCPUs (Intel Xeon), summing to 14 min.", "Together these used 16 vCPU-hours.", "These runs were for 4 cuts of its faces together."]}}